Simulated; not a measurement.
{"formula": "BaV2O6·H2O", "space_group": "P2_12_12_1", "property": "the gap in a hybrid whose share of exact exchange follows the crystal's screening", "method": {"name": "a dielectric-dependent hybrid, starting from the crystal as relaxed in r²SCAN", "program": "dft", "run_in": "DD-r²SCANH with spin–orbit coupling", "in_general": "DD-r²SCANH is r²SCAN with a share 1/ε∞ of exact exchange at every range. Elements beyond Ni bring spin–orbit coupling, except beside some lanthanides. Zero-point motion, narrowing wide gaps by up to 1 eV, is omitted. Allowing for both, over 39 solids (Riemelmoser et al., 2026, Nat. Commun. 17, 8323) its mean error was 0.1 eV for gaps under 4.5 eV and 0.4 above. HSE06 rivals it only below 2 eV. The DFT code gives the permittivity and the levels, and our own scripts find the band edges among them.", "caveats": ["This hybrid has no fitted number, but its authors chose r²SCAN as its base by agreement with measured band gaps, and this crystal may have been among those compared."]}, "notes": ["The DFT code calculated the crystal as relaxed in r²SCAN, with no atom moved, in the dielectric-dependent hybrid DD-r²SCANH, which here is r²SCAN with 29.8% exact exchange at every range."], "values": {"band_gap_by_DD-r²SCANH_in_eV": 6.21, "excess_of_the_least_direct_gap_over_the_band_gap_by_DD-r²SCANH_in_eV": 0.04, "electronic_permittivity_by_r²SCAN": 3.36}, "structure": {"cell": {"a": 7.39, "b": 8.996, "c": 9.797}, "sites": [["Ba", "4a", 0.237, 0.1051, 0.4737], ["V", "4a", 0.0308, 0.7708, 0.6769], ["V", "4a", 0.2215, 0.4971, 0.4918], ["O", "4a", 0.0075, 0.2373, 0.6607], ["O", "4a", 0.0558, 0.5956, 0.5911], ["O", "4a", 0.1023, 0.3818, 0.3954], ["O", "4a", 0.1051, 0.8598, 0.3353], ["O", "4a", 0.1419, 0.6041, 0.0848], ["O", "4a", 0.1573, 0.3734, 0.8896], ["O", "4a", 0.2139, 0.8733, 0.6705], ["H", "4a", 0.0156, 0.8719, 0.2628], ["H", "4a", 0.152, 0.7599, 0.3258]], "relaxed_in": "r²SCAN", "starting_structure": "one from the Crystallography Open Database (Avtamonova et al., Izvestiya Akademii Nauk SSSR, Neorganicheskie Materialy, 1988), to which we added H by geometry"}, "notes_on_the_results": {"notes": ["That share is the inverse of the electronic permittivity, which by perturbation theory in r²SCAN is 3.36, the mean of the principal values 3.24, 3.33 and 3.50.", "Band gap in DD-r²SCANH, with spin–orbit coupling: 6.21 eV, indirect, from Γ to the zone-boundary point k = (0.5, 0.5, 0). The least direct gap is 6.25 eV, at Γ. Without the coupling the band gap is the same. The change that the coupling makes was found on a coarser k-mesh. Here k is in the reciprocal axes of the conventional cell."]}, "run_times": {"this_calculation": ["r²SCAN DFPT permittivity and Born charges with their ground state (48 atoms, 3×3×3 k-mesh, further k-points of its own for the field's response): 30 s on 16 vCPUs (AMD EPYC).", "r²SCAN-based global hybrid single point with band energies (48 atoms, 12 k-points, bands at 7 k-points): 5.2 min on 32 vCPUs (AMD EPYC).", "r²SCAN-based global hybrid single point with band energies (48 atoms, 8 k-points, bands at 5 k-points): 5.7 min on 16 vCPUs (Intel Xeon).", "r²SCAN+SOC single point with band energies (48 atoms, 12 k-points, with a search for the band edges over many further k-points): 61 s on 16 vCPUs (AMD EPYC).", "r²SCAN-based global hybrid+SOC single point with band energies (48 atoms, 8 k-points, bands at 1 k-point): 74 min on 8 vCPUs (AMD EPYC).", "Together these used 15 vCPU-hours."]}}